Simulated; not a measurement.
{"formula": "Ni2PdCu5", "space_group": "C2/m", "property": "Bader charges", "method": {"name": "r²SCAN, with Bader's analysis of the density", "program": "our DFT code", "known_error": "In our tests on over 100 crystals, our DFT code's and VASP's mean charges of an element differed by 0.01 e in the median, and by about 0.3 e at most, in perchlorates, where our DFT code's match a calculation with all the electrons."}, "notes": ["Sites are numbered by element in the order of the structure's list, and are given only where an element's atoms differ by 0.05 e or more.", "A Bader charge is not an oxidation state: in a salt it's usually smaller, and in an alloy it also counts how the atoms share the space.", "Our own script averages the atoms' charges, and gives any maximum of the density on a bond between two like atoms of a non-metal or metalloid to those atoms.", "Electrons between the atoms, as in an electride, count as an atom's unless the density has a maximum there."], "caution": "The crystal's structure or ground state is in some doubt; see the notes after the results.", "values": {"mean_charges_e": {"Ni": 0.01, "Pd": -0.39, "Cu": 0.08}, "charges_of_unlike_sites_e": {"Cu1": 0.02, "Cu2": 0.12, "Cu3": 0.06}, "mean_basin_volumes_Å3": {"Ni": 11.3, "Pd": 15.1, "Cu": 11.1}}, "structure": {"cell": {"a": 8.015, "b": 3.598, "c": 7.216, "beta": 116.63}, "sites": [["Ni", "4i", 0.4994, 0, 0.2587], ["Pd", "2a", 0, 0, 0], ["Cu", "2c", 0, 0, 0.5], ["Cu", "4i", 0.2466, 0, 0.8671], ["Cu", "4i", 0.2518, 0, 0.3805]], "relaxed_in": "r²SCAN", "starting_structure": "a calculated one from the Alexandria database"}, "ground_state": {"method": "r²SCAN", "program": "our DFT code", "energy_above_hull_meV_per_atom": 74, "magnetic_order": "antiferromagnetic", "kind_of_order_is_decided_in_this_method": false}, "notes_on_the_results": {"notes": ["The remaining notes are on the crystal's structure and ground state.", "The magnetic order is undecided, since the lowest states are too close to rank with confidence. Only some starts reach its moments, and DFT often gives such a metal moments that the real one lacks, so this one's may not be real."]}, "run_times": {"this_property": ["Our DFT code, r²SCAN single point with Bader charges (16 atoms, 480 k-points, spin-polarised): 1.8 min on 16 vCPUs (AMD EPYC)."]}}